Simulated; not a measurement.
{"step": "Ir(CH2CHCH2)2* → Ir(CH2CHCH2)(CH2CCH2)* + H*", "face": "Ir(211)", "about": "Part of a network of reactions for the thermal atomic layer deposition of Ir on itself. The slab was cut from the crystal at rev-vdW-DF2's lattice (a = 3.859 Å), and is 8.5 Å thick, with its lowest 50% of atoms held. It has (111) terraces three atoms wide, between (100) steps. In rev-vdW-DF2's tests of this slab with Cl, CO and an adatom, a finer k-mesh than the energies' moved an energy of adsorption by up to 0.008 eV (0.4%), a wider cell (where the site was the same) by 0.009 eV (0.5%), and more held layers by 0.02 eV (1.2%), where the percentages are of those energies' mean size.", "method": "Plane-wave PAW DFT in our DFT code. rev-vdW-DF2 made the structures and vibrations, from starts that learned potentials proposed, and r²SCAN+rVV10, optB88-vdW and RPBE are single points on those structures. optB88-vdW is close kin to rev-vdW-DF2, so their agreement shows little, and RPBE has no dispersion, so it binds large fragments too weakly. A star marks what is adsorbed. Each fragment is alone in its cell on a clean face, where a film that grows is crowded and rough. Energies are electronic, with no zero-point energy unless they say so. The slab is Ir72, with its lowest 36 atoms held, in a cell of 1.09 nm² by 25 Å, with a dipole correction. Its k-mesh is 2×2 shifted for structures and 3×3 shifted for energies, which are extrapolated from a Gaussian smearing of 0.2 eV. Each energy had a search for lower electronic states. rev-vdW-DF2's also tested for a magnet, and the other methods have spin only where it found one. Wavenumbers are with the slab held still, so by the reduced mass the stretch of a bond to one of its atoms is too low, by up to about half where that atom is much the lighter. Reactants and products are each at their lowest found, and apart, from runs that aren't among those timed here. Atoms count as bonded within 1.22 times the sum of their covalent radii plus 0.1 Å, and hollows of different stacking aren't told apart.", "search": "The learned potential PET-MAD began 18 scans and 40 guesses with the bonds half made, and refined the lowest, which it also tried at 24 other places. Another learned potential climbed from 32 copies of the lowest tops. DFT tried 2 of the lowest paths, and a lower one may exist. Moves between sites and conformers are taken to be faster than the step. One calculator jumped between all these structures, which is the likely cause of any warning on its trajectory's energy.", "known_errors": ["Against 15 barriers of small molecules on Ru, Rh, Ir and NiAl, derived from measurements (three are those of functionals that match molecular beams, one of them RPBE), the mean absolute error was 0.41 eV (46% of the mean size) in rev-vdW-DF2, 0.50 (55%) in r²SCAN+rVV10, 0.35 (39%) in optB88-vdW and 0.16 (18%) in RPBE. On average rev-vdW-DF2 put the 7 from the gas 0.56 eV (77%) too low, the 5 splittings on the surface 0.29 eV (31%) too low and the 3 recombinations 0.28 eV (22%) too high. In rev-vdW-DF2, 29 differences between them of over 0.2 eV (0.87 on average) were 58% off, and 86% had the right sign. So rev-vdW-DF2 missed our pass mark (0.2 eV and 25%, with differences under 50% off and 85% right in sign). RPBE met it. Trends between faces are barely tested. No measured case had a halogen, a precursor or a large ligand, or was on Mo or a silicide.", "In all 26 whole reactions that were checked against tabulated enthalpies (of metal halides, carbonyls and RuO₄), all four methods put the way from the gaseous precursor to the film too far uphill, by a mean 1.6 to 1.9 eV a molecule (47% to 57% of the mean size). Their spread doesn't show this error, and how it's shared among the steps is unknown.", "A random 162 steps were searched again on PET-MAD alone, about three times as hard and from another seed. In rev-vdW-DF2 its top was over 0.1 eV lower (about 14% of a typical barrier) in 24, and that much higher in 11. Only 10 of the lower ones were converged saddles that lead to the products, and those were at most 0.5 eV lower.", "As a test of the program alone, VASP made r²SCAN+rVV10 single points on the same structures for 1099 steps of smaller fragments without spin. Its barriers differed from our DFT code's by a mean 0.004 eV (0.6% of their mean size), and by at most 0.03."], "outcome": "The top is a saddle that was converged on DFT's forces, with a negative curvature along its mode. DFT relaxations from its two sides gave the structures before and after it. Those could stop at 0.05 eV/Å, so either may be a shelf and no true minimum.", "top_above_the_reactants_eV": {"rev-vdW-DF2": 0.6, "r²SCAN+rVV10": 0.57, "optB88-vdW": 0.66, "RPBE": 0.58, "range": "0.09 eV, 15% of their mean size (0.09 eV without RPBE)"}, "reaction_energy_eV": {"rev-vdW-DF2": -0.38, "r²SCAN+rVV10": -0.5, "optB88-vdW": -0.27, "RPBE": -0.34, "range": "0.23 eV, 62% of their mean size (0.23 eV without RPBE)", "signs": "agree"}, "rates": {"about": "By transition-state theory, at kT/h over the highest in free energy of the top and the two sides, with no tunnelling, diffusion or count of equivalent paths. Where two fragments meet, a constant is per site, and is to be multiplied by both coverages. The adsorbate's atoms vibrate harmonically on a rigid slab, with imaginary modes and those under 50 cm⁻¹ raised to that, which understates the entropy of what is loosely bound.", "°C": [200, 300, 400], "forward": {"rev-vdW-DF2_zero_point_change_to_the_top_eV": -0.12, "rev-vdW-DF2_prefactor_over_the_top_at_300_°C_per_s": "7.4e+12", "log10_rate_constant_per_s": {"rev-vdW-DF2": [7.7, 8.7, 9.3], "r²SCAN+rVV10": [8.0, 8.9, 9.6], "optB88-vdW": [7.1, 8.1, 8.9], "RPBE": [7.9, 8.8, 9.5], "range": [0.9, 0.8, 0.7], "range_without_RPBE": [0.9, 0.8, 0.7]}}, "backward": {"rev-vdW-DF2_zero_point_change_to_the_top_eV": 0.03, "rev-vdW-DF2_prefactor_over_the_top_at_300_°C_per_s": "1.3e+13", "log10_rate_constant_per_s": {"rev-vdW-DF2": [2.3, 4.2, 5.6], "r²SCAN+rVV10": [1.3, 3.4, 4.9], "optB88-vdW": [2.8, 4.6, 5.9], "RPBE": [2.9, 4.7, 6.0], "range": [1.6, 1.3, 1.1], "range_without_RPBE": [1.5, 1.2, 1.0]}}}, "in_rev-vdW-DF2": {"apart": {"Ir(CH2CHCH2)2*": "Ir to 5 Ir; C to 1 Ir (×3)", "Ir(CH2CHCH2)(CH2CCH2)*": "Ir to 5 Ir; C to 2 Ir (×2); C to 1 Ir", "H*": "H to 2 Ir"}, "along_the_path": {"before": {"eV_against_the_top_on_the_structures_mesh": -0.61, "parting_C5–H6_Å": 1.1, "bonded": "Ir to 5 Ir; C to 1 Ir (×3)"}, "top": {"eV_against_the_top_on_the_structures_mesh": 0.0, "parting_C5–H6_Å": 1.47, "bonded": "Ir to 5 Ir; C to 1 Ir (×2); C to 2 Ir; H to 1 Ir"}, "after": {"eV_against_the_top_on_the_structures_mesh": -0.44, "parting_C5–H6_Å": 2.4, "bonded": "Ir to 5 Ir; C to 1 Ir (×2); C to 2 Ir; H to 1 Ir"}}, "at_the_top": {"bonds_to_the_slab_Å": {"Ir1–Ir(s)": [2.6, 2.69, 2.72, 2.72, 2.75], "C2–Ir(s)": [2.15], "C5–Ir(s)": [2.08, 2.27], "H6–Ir(s)": [1.69], "C10–Ir(s)": [2.13]}, "own_bonds_Å": {"C2–C5": 1.44, "Ir1–C7": 2.14, "C5–C7": 1.5, "Ir1–C13": 2.19, "C10–C13": 1.48, "Ir1–C15": 2.15, "C13–C15": 1.43}, "bader_charge_e": -0.15, "bader_charges_e": {"Ir1": 0.26, "C2": -0.11, "C5": -0.2, "C7": -0.1, "C10": -0.12, "C13": -0.07, "C15": -0.1}, "work_function_eV": {"clean": 5.53, "with_it": 4.59}, "d_band_centre_of_the_bonded_atoms_when_clean_eV": -2.07, "largest_move_of_a_slab_atom_Å": 0.15, "wavenumbers_cm-1": "753i 68 77 85 103 127 168 174 230 258 351 377 399 425 446 483 524 556 651 667 698 726 743 867 873 896 909 918 981 988 1021 1042 1079 1155 1193 1240 1342 1352 1382 1410 1446 1862 2863 2883 2943 2993 2995 2998 3021 3072 3082", "structure_Å": "Ir1 0.00 0.00 0.87; C2 -4.17 0.57 2.20; H3 -4.81 -0.27 2.49; H4 -4.26 1.46 2.84; C5 -2.88 0.32 1.63; H6 -2.77 -1.15 1.72; C7 -1.57 0.97 1.97; H8 -1.55 2.02 1.62; H9 -1.38 0.93 3.05; C10 0.42 -2.66 2.16; H11 1.46 -3.02 2.23; H12 -0.25 -3.37 2.66; C13 0.27 -1.26 2.64; H14 -0.56 -1.08 3.33; C15 1.30 -0.28 2.56; H16 1.28 0.58 3.23; H17 2.30 -0.58 2.23; Ir(s) -0.90 0.87 -1.40; Ir(s) 1.23 -0.89 -1.38; Ir(s) 1.54 1.68 -0.61; Ir(s) -2.38 -0.98 0.08; Ir(s) -0.18 -2.64 0.12; Ir(s) -4.44 0.87 0.09"}}, "run_times": ["a search for a fragment's poses with the learned potential PET-MAD (89 atoms): 967 s on 16 vCPUs (AMD EPYC).", "a search for a step's saddles with the learned potential PET-MAD (89 atoms): 972 s on 16 vCPUs (Intel Xeon).", "rev-vdW-DF2 search for a saddle and its ends in our DFT code, with the learned potential PET-MAD choosing the steps (89 atoms): 847 s on 16 vCPUs (AMD EPYC).", "rev-vdW-DF2 relaxation of a slab in our DFT code (72 atoms): 37 s on 16 vCPUs (AMD EPYC).", "rev-vdW-DF2 single point on a slab in our DFT code, with a search for lower electronic states, 3 runs (72 to 89 atoms): 23 to 1,184 s each on 16 vCPUs (AMD EPYC).", "r²SCAN+rVV10 single point on a slab in our DFT code, with a search for lower electronic states, 2 runs (72 to 89 atoms): 120 to 257 s each on 16 vCPUs (AMD EPYC, Intel Xeon).", "optB88-vdW single point on a slab in our DFT code, with a search for lower electronic states, 2 runs (72 to 89 atoms): 48 to 74 s each on 16 vCPUs (AMD EPYC).", "RPBE single point on a slab in our DFT code, with a search for lower electronic states, 2 runs (72 to 89 atoms): 37 to 51 s each on 16 vCPUs (AMD EPYC).", "searches for saddles and their ends with a learned potential, and not DFT (89 atoms): 24 s on one shared H100.", "rev-vdW-DF2 force constants of an adsorbate by finite differences in our DFT code, 3 runs (89 atoms): 776 to 894 s each on 16 vCPUs (AMD EPYC, Intel Xeon)."]}